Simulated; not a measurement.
{"formula": "Na2CaZrO4", "space_group": "P2/m", "property": "electric field gradients and quadrupole couplings", "method": {"name": "r²SCAN", "program": "dft", "known_error": "In our tests on 74 crystals, 83 quadrupole couplings of various elements lay typically 10% from the measured ones, and within 25% four times in five, though small ones can be far off."}, "notes": ["The gradients are for atoms at rest. Vzz is the tensor's principal value of largest size. A coupling is the size of eQVzz/h, for the isotope's tabulated quadrupole moment Q (Stone, IAEA, INDC(NDS)-0833, 2021). A site's number counts its element's sites in the structure's order.", "The remaining notes are on the crystal's structure and ground state.", "The gap in r²SCAN is typically 20 to 30% too narrow, by our tests."], "caution": "Some of these results are doubtful; see the notes after them.", "structure": {"cell": {"a": 5.784, "b": 3.283, "c": 5.773, "beta": 109.55}, "sites": [["Na", "1a", 0, 0, 0], ["Na", "1e", 0.5, 0.5, 0], ["Ca", "1f", 0, 0.5, 0.5], ["Zr", "1g", 0.5, 0, 0.5], ["O", "2m", 0.2693, 0, 0.7095], ["O", "2n", 0.2843, 0.5, 0.2898]], "relaxed_in": "r²SCAN", "starting_structure": "a calculated one from the Alexandria database"}, "values": {"sites": {"Na1": {"Vzz_1e21_V_per_m2": -0.44, "asymmetry": 0.11, "Vzz_axis": "at 42° to its shortest bond (to O)", "isotope": "23Na", "quadrupole_coupling_size_MHz": 1.11, "highest_NQR_line_MHz": 0.555}, "Na2": {"Vzz_1e21_V_per_m2": 0.78, "asymmetry": 0.94, "Vzz_axis": "along a", "isotope": "23Na", "quadrupole_coupling_size_MHz": 1.96, "highest_NQR_line_MHz": 1.11}, "Ca": {"Vzz_1e21_V_per_m2": 3.79, "asymmetry": 0.53, "isotope": "43Ca", "quadrupole_coupling_size_MHz": 3.74, "highest_NQR_line_MHz": 0.778}, "Zr": {"Vzz_1e21_V_per_m2": -11.5, "asymmetry": 0.84, "isotope": "91Zr", "quadrupole_coupling_size_MHz": 49.1, "highest_NQR_line_MHz": 13.3}, "O1": {"Vzz_1e21_V_per_m2": -0.98, "asymmetry": 0.91, "isotope": "17O", "quadrupole_coupling_size_MHz": 0.609, "highest_NQR_line_MHz": 0.163}, "O2": {"Vzz_1e21_V_per_m2": -2.51, "asymmetry": 0.14, "isotope": "17O", "quadrupole_coupling_size_MHz": 1.55, "highest_NQR_line_MHz": 0.464}}}, "ground_state": {"method": "r²SCAN", "program": "dft", "energy_above_hull_meV_per_atom": 33, "magnetic_order": "none"}, "notes_on_the_results": {"notes": ["Where the asymmetry is near 1, Vzz's sign and axis say little."]}, "run_times": {"this_property": ["r²SCAN single point with electric field gradients (8 atoms, 384 k-points): 25 s on 4 vCPUs (Intel Xeon)."]}}